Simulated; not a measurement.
{"formula": "Sr2LaWO6", "space_group": "P-1", "property": "refractive index and optical absorption", "method": {"name": "r²SCAN+U by independent particles, moved to HSE06's gap, without excitons, local fields, phonons or spin–orbit coupling", "program": "dft", "known_error": "We have no test on magnets, and in our tests on 54 other crystals with direct gaps over 1.2 eV, it missed the refractive index measured below the gap by 3% on average."}, "notes": ["In a magnet one shift for all transitions is crude, and those within an ion's own shell, which colour many such crystals, are missing. If p, d or f levels of W form a band edge, spin–orbit coupling mixes them, which can brighten a weak or forbidden transition, though not one that parity forbids, and can shrink the spread between polarisations. r²SCAN+U misplaces the f levels of La, so the transitions from or to them are unreliable.", "Spin–orbit coupling, which is left out, may change the gap and this spectrum.", "The onsets share the error of HSE06's gap. In our one test on a magnet of a 4d or 5d metal HSE06's gap was about 2 eV wider than the measured one, and in 44 magnetic insulators of 3d metals it missed by 0.7 eV on average.", "The remaining notes are on the crystal's structure and ground state.", "The gap in r²SCAN+U may be too narrow, but a U on Mo or W can also open a gap in a crystal that is really a metal.", "The magnetic orders were compared without spin–orbit coupling, which is strong on W, and can change which is lowest.", "r²SCAN+U can choose the wrong magnetic order, or give one to a crystal that really has none."], "caution": "Some of these results are doubtful; see the notes after them.", "values": {"refractive_index_at_long_wavelengths": 2.27, "electronic_permittivity": 5.16, "refractive_index_at_589_nm": 2.13, "refractive_index_at_589_nm_by_polarisation": {"at 31° from b": 2.09, "at 31° from c": 2.11, "nearly perpendicular to the bc plane": 2.18}, "birefringence_at_long_wavelengths": 0.094, "birefringence_at_589_nm": 0.082, "abbe_number": null, "onset_of_direct_absorption_at_1_per_μm_eV": 0.98, "onset_above_band_gap_eV": 0.44, "onset_of_direct_absorption_at_10_per_μm_eV": 1.13, "direct_absorption_at_589_nm_per_μm": 0.22, "efficiency_of_an_ideal_solar_cell_0.5_μm_thick_by_direct_absorption_percent": 6.1}, "structure": {"cell": {"a": 5.881, "b": 6.056, "c": 8.432, "alpha": 90.45, "beta": 90.82, "gamma": 89.92}, "sites": [["Sr", "2i", 0.011, 0.5451, 0.7623], ["Sr", "2i", 0.4854, 0.055, 0.7606], ["La", "1a", 0, 0, 0], ["La", "1h", 0.5, 0.5, 0.5], ["W", "1b", 0, 0, 0.5], ["W", "1e", 0.5, 0.5, 0], ["O", "2i", 0.1, 0.0364, 0.2844], ["O", "2i", 0.169, 0.264, 0.5606], ["O", "2i", 0.2141, 0.3154, 0.9589], ["O", "2i", 0.265, 0.8239, 0.5506], ["O", "2i", 0.3231, 0.7795, 0.9481], ["O", "2i", 0.4016, 0.5396, 0.2362]], "relaxed_in": "r²SCAN+U (U = 3 eV on W)", "starting_structure": "a calculated one from the Alexandria database"}, "ground_state": {"method": "r²SCAN+U", "program": "dft", "energy_above_hull_meV_per_atom": 84, "magnetic_order": "antiferromagnetic"}, "notes_on_the_results": {"notes": ["Every transition is moved down by 0.21 eV, which makes the least direct gap 0.61 eV, as in HSE06. The band gap in HSE06 is 0.54 eV, and without phonons nothing is absorbed between the two.", "The transition across r²SCAN+U's least direct gap is forbidden or nearly so: its Kane energy 2|p|²/m is under 0.01 eV. No transition at that point up to 3.0 eV higher has a mean Kane energy of 1 eV.", "Direct absorption that is under 1 per μm, but can still matter in a thick piece, begins at the least direct gap of 0.61 eV.", "Some polarisation reaches 1 per μm at 0.97 eV, and at 1.05 eV all of them do, a spread of 0.09 eV. The first polarisation lies at 15° from c and the last at 25° from b, 88° apart.", "Up to 8 eV, the mean ε₂, smoothed by 0.1 eV, has peaks of 3.4 at 1.2 eV, 0.15 at 1.9 eV, 4.3 at 5.0 eV and 4.4 at 6.4 eV.", "Light of 589 nm lies above the direct gap, so the index there is the real part of a complex one, which we haven't tested and which can change fast with the wavelength. The mean index rises by 0.1172 from 656 to 486 nm, for an Abbe number of 9.6, which doesn't count, since the crystal absorbs at or near those wavelengths.", "Sunlight (AM1.5G) offers 65.2 mA/cm² above the band gap of 0.54 eV, of which a film 500 nm thick on a mirror, with no reflection at its front, absorbs 25.7 by direct transitions. With only the radiative loss of a perfect absorber with that gap, a film's efficiency would be 6.1%.", "Where absorption is strong near so narrow a direct gap, a small error in that gap changes the index greatly, even at long wavelengths. So the index, the permittivity and any birefringence may be far off.", "HSE06 can hold up moments and open a false gap in a compound of a 4d or 5d metal that is really a metal, as many ruthenates and molybdates are.", "The remaining notes are on the crystal's structure and ground state.", "The lowest calculated mixture of competing phases rests on the fitted energy of W, with which that metal's compounds are usually off by 0.1 eV for each of its atoms, and seldom by over 0.3. Alloys and other metal-rich compounds of W are left out in r²SCAN+U, and one of them might lower the mixture.", "The ground state's band edges weren't searched for again with spin–orbit coupling, so its gap with that may be too wide."]}, "run_times": {"this_property": ["HSE06 single point with band energies, 2 runs (40 atoms, 12 k-points, bands at 5 k-points, spin-polarised): 54 to 80 s each on 32 vCPUs (AMD EPYC).", "PBEsol+U single point, 2 runs (40 atoms, 8 k-points, spin-polarised): 18 to 36 s each on 4 vCPUs.", "PBEsol+U search for the lowest filling of the orbitals (40 atoms, 8 k-points, spin-polarised, light settings): 3.7 min on 4 vCPUs (AMD EPYC).", "r²SCAN+U single point with independent-particle optics (40 atoms, 72 k-points, 395 bands, k·p interpolation between the k-points, spin-polarised): 4.4 min on 16 vCPUs (AMD EPYC).", "r²SCAN+U single point with independent-particle optics (40 atoms, 72 k-points, 1 k-point for the optics, 160 empty bands, spin-polarised): 4.0 min on 16 vCPUs (AMD EPYC).", "Together these used 3.8 vCPU-hours."]}}